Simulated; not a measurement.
{"material": "amorphous SiO₂/largely crystalline HfO₂ with an oxide layer of 50% Al and 50% Po", "family": "dipole layers between amorphous silica and largely crystalline hafnia", "design": {"dopant": "Al", "codopant": "Po", "share": 50}, "added_cations_1e14_per_cm2": {"Al": 3.63, "Po": 3.63}, "method": "Learned potentials made this structure. NEP89 quenched the two films, and PET-MAD relaxed them, and then, with every mass set to 25 u, melted the middle of the stack at 5000 K, held it at 3200 K for 4.5 ps, cooled it to 1400 K in 9 ps and then to 100 K, and relaxed it. r²SCAN at 500 eV (PAW, Γ point, dipole correction) then relaxed it for up to 12 steps, towards 0.12 eV/Å. Atoms tagged 0 stayed where the potentials put them, and those tagged 2 moved as one body. The undoped stacks' and crystalline oxides' values were calculated beforehand in the DFT code, with the same PAW files. A threshold shift is the vacuum step of a blank, which is the same stack with a layer of HfO₂, less this stack's.", "check_against_measurements": "This method missed its check: for six elements, differences between mean shifts were 0.32 V off, where 0.25 was allowed and predicting no change gives 0.44. That supports a large change's direction, and not its size. The other quantities are unchecked. Measured with Al alone, in other stacks: +40 mV for each 10¹⁴/cm² (Suarez-Segovia et al., IEEE Electron Device Letters), and +0.12 V for 0.56 nm of its oxide (Zheng et al., IEEE Transactions on Electron Devices, 2022). No measured shift was compared for Po.", "limits": "There is no silicon channel, gate metal or fixed charge, and the layer was put at the interface by hand. The potentials have no explicit long-range electrostatics. PET-MAD's energies favour large dipoles more than r²SCAN's do, so it probably exaggerates differences between layers. The slab's free faces can set its gap. The melt's height is fixed by an assumed volume for each oxide, which the added thickness mostly repeats.", "note": "This is one small glass. Its step scatters from glass to glass by 0.6 to 1.2 V, depending on the layer, so only the mean of many is a prediction. A state's shares are as the DFT code divides it among the atoms, and another division would give other shares.", "zero_of_the_shifts": "The blank only adds HfO₂ to HfO₂, which should shift nothing, yet its vacuum step lies 0.26 ± 0.05 V from that of the stack with no layer, for an unknown cause. So the zero of these shifts is unsure by about that much, and those from the blank were mostly more negative than the measured ones.", "threshold_shift_of_all_cells_V": {"mean": -0.625, "standard_error": 0.078, "cells": 123, "mean_from_the_stack_with_no_layer": -0.358}, "r2SCAN": {"vacuum_step_hafnia_less_silica_eV": -1.568, "slab_gap_eV": 3.195, "highest_filled_state_shares": {"Si": 0.02, "O": 0.87, "Hf": 0.02, "Al": 0.0, "Po": 0.08}, "lowest_empty_state_shares": {"Si": 0.01, "O": 0.45, "Hf": 0.01, "Al": 0.01, "Po": 0.52}, "threshold_shift_V": -0.574, "largest_force_left_eV_per_angstrom": 0.109, "dopants": {"Al": {"effective_coordination_number": 4.39, "oxygen_bond_angstrom": 1.812, "share_of_its_oxygens_on_Si": 0.38, "share_of_its_oxygens_on_Hf": 0.38}, "Po": {"effective_coordination_number": 3.55, "oxygen_bond_angstrom": 2.045, "share_of_its_oxygens_on_Si": 0.43, "share_of_its_oxygens_on_Hf": 0.36}}, "Si_O_Si_bridges": 41, "oxygens_on_one_Si": 14, "O_O_bonds": 0}, "structure_from_the_learned_potentials": {"cell_angstrom": [10.5, 10.5, 29.0], "elements": "Si Si O O O Si O Si Si O O Si O O Si O O O O O O Si O O Si Si Si Si O O O Si O O O O Si O Si O O O O O Si O O O Si O O Si O Si O O Si O O O Si O Si O O O O O Si O Si O Hf O Hf O O O O O O O O O Hf Hf Hf Hf O O O O O O O Hf Hf Hf O O O O O Hf Hf O O O O Hf O Hf O O O Hf O Hf Hf O Hf O O Hf O O O O Hf Hf Hf O Hf O O O O O Hf O Hf O O O Al O O Po Al O O O O O O Po O Al O O Po O O O Po Al", "tags": "1101001110111000010010110100001001100010000000110111110001011111001110111111111111212121212221121122212222212222121221221212122121211121211112221111111111111111111111", "positions_angstrom": [[9.256, 6.108, 11.522], [5.706, 7.52, 9.573], [6.332, 1.3, 5.247], [3.748, 4.648, 11.87], [5.314, 8.679, 8.455], [4.929, 1.329, 6.101], [4.05, 2.134, 11.199], [7.442, 4.158, 10.511], [4.774, 1.921, 16.391], [9.841, 3.925, 6.974], [5.836, 3.915, 10.448], [8.671, 0.32, 12.784], [1.006, 3.209, 11.488], [1.359, 10.039, 5.494], [8.41, 9.022, 7.441], [3.289, 8.158, 5.674], [5.456, 6.79, 6.47], [7.746, 5.614, 11.162], [3.045, 9.826, 7.687], [9.927, 9.384, 7.012], [4.422, 6.62, 10.043], [8.284, 3.799, 7.436], [1.976, 0.697, 11.618], [1.649, 2.383, 13.742], [10.483, 0.13, 6.139], [1.636, 7.043, 16.445], [7.74, 1.018, 6.022], [6.879, 6.454, 7.165], [4.402, 2.863, 6.181], [0.426, 1.409, 7.009], [10.117, 1.082, 12.622], [3.821, 6.833, 6.453], [3.861, 0.31, 5.411], [5.666, 3.096, 12.964], [8.579, 9.628, 13.873], [8.003, 7.577, 6.836], [0.567, 2.962, 7.4], [3.082, 6.84, 7.932], [1.024, 1.816, 12.33], [7.867, 2.301, 7.008], [8.279, 9.181, 9.033], [9.19, 0.723, 5.268], [6.716, 6.516, 8.784], [3.444, 5.372, 5.827], [4.472, 10.071, 8.46], [1.948, 3.514, 6.826], [7.667, 1.426, 13.466], [4.048, 10.398, 9.973], [2.856, 9.693, 6.056], [9.813, 5.829, 13.01], [7.999, 3.186, 11.712], [3.377, 5.762, 9.111], [6.548, 8.226, 10.758], [7.272, 2.992, 13.197], [8.104, 3.951, 9.028], [0.556, 2.949, 9.018], [3.469, 4.04, 6.776], [6.576, 8.874, 16.173], [7.447, 10.14, 6.803], [2.42, 8.472, 16.263], [4.825, 3.468, 11.646], [4.266, 10.252, 12.542], [0.811, 4.121, 10.156], [10.169, 5.22, 10.477], [3.98, 4.497, 8.281], [5.157, 0.792, 7.634], [2.065, 5.142, 9.838], [8.236, 10.208, 11.359], [3.586, 0.606, 11.341], [7.414, 4.981, 6.74], [8.087, 8.789, 10.596], [9.187, 7.702, 11.121], [7.726, 6.354, 19.622], [2.737, 5.93, 16.794], [7.846, 1.129, 19.619], [2.81, 7.527, 12.896], [9.534, 10.456, 19.839], [7.565, 4.919, 17.777], [6.03, 7.738, 20.111], [2.564, 10.475, 19.916], [2.536, 5.248, 19.886], [9.564, 2.504, 20.016], [2.524, 9.455, 23.744], [5.884, 5.957, 16.031], [2.521, 2.771, 22.219], [2.436, 3.809, 18.391], [6.021, 8.02, 22.224], [9.554, 8.993, 18.341], [4.272, 6.617, 21.738], [4.303, 2.2, 18.006], [9.523, 9.451, 23.749], [7.771, 9.139, 21.932], [2.521, 1.395, 23.691], [9.647, 7.697, 20.058], [9.512, 9.222, 16.364], [4.274, 0.106, 23.316], [2.645, 8.995, 18.373], [9.451, 3.825, 18.12], [2.522, 6.645, 23.694], [0.772, 9.138, 21.928], [0.775, 6.618, 21.737], [5.513, 7.881, 13.885], [0.772, 3.888, 21.926], [6.022, 2.772, 22.219], [7.773, 0.104, 23.317], [2.519, 4.204, 23.745], [7.77, 6.619, 21.738], [7.818, 10.237, 18.06], [4.271, 1.368, 21.735], [7.772, 5.355, 23.317], [0.774, 1.367, 21.733], [9.522, 2.771, 22.218], [9.37, 5.185, 19.675], [6.023, 4.2, 23.748], [6.082, 10.443, 19.842], [4.271, 5.355, 23.32], [7.773, 1.367, 21.734], [6.058, 8.959, 18.379], [0.773, 5.354, 23.316], [9.522, 6.642, 23.692], [0.77, 1.063, 19.599], [4.272, 3.889, 21.931], [0.771, 7.414, 17.866], [9.522, 8.021, 22.223], [2.468, 7.748, 20.011], [4.275, 9.141, 21.927], [9.522, 1.391, 23.687], [6.051, 5.18, 19.847], [2.523, 8.021, 22.222], [4.304, 0.971, 19.662], [0.773, 0.106, 23.315], [4.407, 7.652, 18.17], [4.287, 6.323, 19.631], [0.881, 10.05, 18.165], [6.021, 9.449, 23.753], [2.501, 2.517, 19.984], [9.523, 4.202, 23.746], [0.68, 2.3, 17.928], [6.045, 3.676, 18.434], [5.256, 3.482, 16.191], [0.732, 6.281, 19.645], [6.023, 1.389, 23.686], [7.773, 3.889, 21.929], [6.019, 6.64, 23.694], [4.288, 5.128, 16.213], [5.993, 2.477, 20.068], [0.738, 4.8, 18.23], [7.955, 10.407, 15.782], [6.546, 7.38, 15.222], [9.411, 4.606, 16.118], [4.291, 10.102, 18.098], [0.764, 6.585, 15.166], [7.608, 3.942, 14.421], [2.395, 3.466, 16.283], [7.804, 7.718, 18.223], [1.567, 1.763, 15.741], [5.985, 0.952, 16.256], [9.694, 5.893, 14.779], [8.103, 6.58, 15.103], [4.317, 4.774, 18.13], [3.823, 8.898, 14.048], [3.885, 5.298, 14.493], [7.788, 2.47, 18.099], [3.524, 1.152, 15.606], [2.45, 5.499, 13.216], [7.526, 4.996, 15.872]]}, "structure_after_r2SCAN": {"cell_angstrom": [10.5, 10.5, 29.0], "elements": "Si Si O O O Si O Si Si O O Si O O Si O O O O O O Si O O Si Si Si Si O O O Si O O O O Si O Si O O O O O Si O O O Si O O Si O Si O O Si O O O Si O Si O O O O O Si O Si O Hf O Hf O O O O O O O O O Hf Hf Hf Hf O O O O O O O Hf Hf Hf O O O O O Hf Hf O O O O Hf O Hf O O O Hf O Hf Hf O Hf O O Hf O O O O Hf Hf Hf O Hf O O O O O Hf O Hf O O O Al O O Po Al O O O O O O Po O Al O O Po O O O Po Al", "tags": "1101001110111000010010110100001001100010000000110111110001011111001110111111111111212121212221121122212222212222121221221212122121211121211112221111111111111111111111", "positions_angstrom": [[9.378, 6.113, 11.496], [5.714, 7.526, 9.57], [6.332, 1.3, 5.247], [3.862, 4.6, 11.845], [5.314, 8.679, 8.455], [4.929, 1.329, 6.101], [4.24, 2.104, 11.227], [7.542, 4.162, 10.527], [5.211, 1.895, 16.259], [9.841, 3.925, 6.974], [5.944, 3.938, 10.459], [8.806, 0.302, 12.723], [1.096, 3.215, 11.485], [1.359, 10.039, 5.494], [8.41, 9.022, 7.441], [3.289, 8.158, 5.674], [5.456, 6.79, 6.47], [7.853, 5.587, 11.25], [3.045, 9.826, 7.687], [9.927, 9.384, 7.012], [4.433, 6.627, 10.048], [8.284, 3.799, 7.436], [2.137, 0.71, 11.691], [1.719, 2.377, 13.764], [10.483, 0.13, 6.139], [2.055, 6.998, 16.362], [7.74, 1.018, 6.022], [6.879, 6.454, 7.165], [4.402, 2.863, 6.181], [0.426, 1.409, 7.009], [10.23, 1.074, 12.529], [3.821, 6.833, 6.453], [3.861, 0.31, 5.411], [5.848, 3.132, 12.979], [8.828, 9.608, 13.812], [8.003, 7.577, 6.836], [0.567, 2.962, 7.4], [3.082, 6.84, 7.932], [1.14, 1.826, 12.325], [7.867, 2.301, 7.008], [8.279, 9.181, 9.033], [9.19, 0.723, 5.268], [6.716, 6.516, 8.784], [3.444, 5.372, 5.827], [4.472, 10.071, 8.46], [1.948, 3.514, 6.826], [7.806, 1.386, 13.438], [4.067, 10.387, 9.972], [2.856, 9.693, 6.056], [10.101, 5.87, 12.922], [8.133, 3.133, 11.66], [3.397, 5.768, 9.111], [6.576, 8.209, 10.758], [7.456, 2.964, 13.163], [8.104, 3.951, 9.028], [0.556, 2.949, 9.018], [3.469, 4.04, 6.776], [6.983, 8.862, 16.098], [7.447, 10.14, 6.803], [2.847, 8.417, 16.164], [4.976, 3.457, 11.662], [4.476, 10.239, 12.519], [0.862, 4.108, 10.147], [10.201, 5.202, 10.407], [3.98, 4.497, 8.281], [5.157, 0.792, 7.634], [2.109, 5.142, 9.87], [8.275, 10.188, 11.34], [3.729, 0.599, 11.365], [7.414, 4.981, 6.74], [8.111, 8.768, 10.584], [9.239, 7.699, 11.089], [8.176, 6.298, 19.504], [3.149, 5.886, 16.73], [8.316, 1.072, 19.511], [3.169, 7.554, 12.879], [10.005, 10.384, 19.732], [7.984, 4.873, 17.638], [6.499, 7.664, 19.986], [3.039, 10.399, 19.808], [2.998, 5.172, 19.766], [10.039, 2.429, 19.9], [2.999, 9.374, 23.623], [6.284, 5.954, 15.903], [2.997, 2.69, 22.098], [2.902, 3.754, 18.269], [6.496, 7.938, 22.103], [10.022, 8.933, 18.232], [4.747, 6.535, 21.617], [4.705, 2.152, 17.869], [9.998, 9.37, 23.628], [8.246, 9.057, 21.81], [2.996, 1.314, 23.57], [10.113, 7.622, 19.939], [9.966, 9.209, 16.256], [4.749, 0.024, 23.195], [3.12, 8.94, 18.277], [9.897, 3.781, 17.973], [2.997, 6.564, 23.573], [1.247, 9.057, 21.807], [1.25, 6.536, 21.616], [5.934, 7.921, 13.785], [1.247, 3.807, 21.805], [6.497, 2.69, 22.098], [8.248, 0.023, 23.196], [2.995, 4.122, 23.624], [8.246, 6.537, 21.617], [8.28, 10.18, 17.978], [4.746, 1.286, 21.614], [8.248, 5.274, 23.196], [1.25, 1.285, 21.612], [9.997, 2.689, 22.097], [9.805, 5.114, 19.535], [6.498, 4.118, 23.627], [6.537, 10.38, 19.739], [4.747, 5.274, 23.198], [8.248, 1.285, 21.613], [6.519, 8.91, 18.28], [1.248, 5.273, 23.195], [9.998, 6.56, 23.57], [1.23, 0.998, 19.488], [4.748, 3.808, 21.809], [1.178, 7.349, 17.759], [9.997, 7.939, 22.102], [2.926, 7.668, 19.883], [4.75, 9.06, 21.806], [9.997, 1.309, 23.566], [6.511, 5.102, 19.728], [2.998, 7.94, 22.1], [4.765, 0.915, 19.539], [1.248, 0.024, 23.194], [4.873, 7.597, 18.061], [4.745, 6.257, 19.513], [1.357, 9.996, 18.052], [6.497, 9.368, 23.632], [2.955, 2.443, 19.854], [9.998, 4.12, 23.625], [1.095, 2.22, 17.785], [6.494, 3.616, 18.309], [5.662, 3.465, 16.073], [1.182, 6.2, 19.537], [6.498, 1.308, 23.565], [8.248, 3.808, 21.808], [6.494, 6.559, 23.572], [4.707, 5.113, 16.098], [6.446, 2.407, 19.929], [1.188, 4.726, 18.123], [8.38, 10.383, 15.729], [6.958, 7.384, 15.115], [9.826, 4.579, 15.979], [4.756, 10.056, 17.973], [1.172, 6.543, 15.08], [7.921, 3.903, 14.351], [2.786, 3.41, 16.167], [8.274, 7.662, 18.102], [2.019, 1.677, 15.68], [6.463, 0.965, 16.205], [10.079, 5.889, 14.693], [8.509, 6.577, 15.036], [4.773, 4.733, 18.009], [4.23, 8.874, 14.012], [4.204, 5.337, 14.41], [8.261, 2.421, 17.992], [3.989, 1.149, 15.419], [2.732, 5.566, 13.204], [7.914, 4.986, 15.765]]}, "run_times": ["melt and quench of 2 cells with the learned potential PET-MAD, 64 runs (166 atoms): 2,505 to 5,119 s each on 4 vCPUs (AMD EPYC, Intel Xeon).", "r²SCAN relaxation, 127 runs (166 atoms): 404 to 3,787 s each on 16 vCPUs (AMD EPYC, Intel Xeon).", "HSE06 single point, 4 runs (166 atoms): 652 to 1,815 s each on 16 vCPUs (AMD EPYC, Intel Xeon)."]}